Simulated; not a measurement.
{"formula": "Sr2Pt2GaSn3", "space_group": "Cm", "property": "relaxed structure and formation energy", "method": {"name": "r²SCAN", "program": "our DFT code", "known_error": "On alloys and other crystals with few anions or none in our tests, it missed measured formation enthalpies by 0.05 eV per atom and volumes by 1.5% on average. Its competing phases and elements may have used any of our builds. Put on one zero, their energies agreed within 0.13 meV per atom in nine of ten, but about one magnetic run in fifty ended in another state."}, "notes": ["A learned potential took the relaxation's first steps, and DFT finished it. No distortion of lower symmetry was looked for, except any that an order of spins or orbitals brings, so the crystal may be unstable against one.", "The values with spin–orbit coupling rest on a further run, with no atom moved. All the others leave it out. In our tests on six compounds, our DFT code and VASP differed by 0.01 eV per atom on average in the coupling's effect on the formation energy.", "The hull is built from a list of measured and predicted phases of these elements, in the same method. Most of those were relaxed by a learned potential and then loosely by DFT, which in a few left the potential's cell as it was.", "In our tests the cohesive energies of 22 transition metals missed by 0.4 eV per atom on average, and a compound carries its elements' errors in proportion.", "The states at the Fermi level are averaged over about 0.1 eV.", "A label such as Sr1 counts that element's sites, in the structure's order.", "The formation energy is relative to fcc Sr (ferromagnetic in r²SCAN, unlike the real metal; the moments lower that metal by about 8 meV per Sr atom), fcc Pt, α-Ga and grey Sn.", "Our list of phases has no other structure of this formula, so none was compared.", "r²SCAN puts grey tin, the reference for Sn, about 0.1 eV per atom too far below white tin, the metal (against the real difference in Mehl et al., arXiv:2010.07168). So a metal's formation energy can be about 0.1 eV too high for each Sn atom, as our fit to measured intermetallics also finds, with a wide scatter. That changes its energy above the hull only where elemental Sn is a competing phase."], "structure": {"cell": {"a": 11.783, "b": 4.361, "c": 7.561, "beta": 89.99}, "sites": [["Sr", "2a", 0, 0, 0], ["Sr", "2a", 0.1216, 0, 0.4812], ["Pt", "2a", 0.2685, 0, 0.0116], ["Pt", "2a", 0.8405, 0, 0.4988], ["Ga", "2a", 0.7298, 0, 0.1963], ["Sn", "2a", 0.4, 0, 0.7038], ["Sn", "2a", 0.4078, 0, 0.2997], ["Sn", "2a", 0.7061, 0, 0.8053]], "relaxed_in": "r²SCAN", "before_relaxation": {"source": "a calculated one from the Open Quantum Materials Database", "space_group": "Cm", "cell": {"a": 11.684, "b": 4.429, "c": 7.601, "beta": 90.02}, "sites": [["Sr", "2a", 0, 0, 0], ["Sr", "2a", 0.1283, 0, 0.4809], ["Pt", "2a", 0.2697, 0, 0.0092], ["Pt", "2a", 0.8475, 0, 0.4962], ["Ga", "2a", 0.7259, 0, 0.1964], ["Sn", "2a", 0.4088, 0, 0.7024], ["Sn", "2a", 0.4145, 0, 0.2968], ["Sn", "2a", 0.7075, 0, 0.8021]]}}, "values": {"formation_energy_eV_per_atom": -0.79, "energy_above_hull_meV_per_atom": 28, "cohesive_energy_eV_per_atom": 4.24, "band_gap_eV": 0.0, "states_at_fermi_level_per_eV_per_atom": 0.36, "unenhanced_sommerfeld_coefficient_mJ_per_K2_per_mol_of_atoms": 0.84, "density_g_per_cm3": 8.47, "volume_Å3_per_atom": 24.28, "magnetic_order": "none", "formation_energy_with_spin_orbit_eV_per_atom": -0.776, "band_gap_with_spin_orbit_eV": 0.0, "states_at_fermi_level_with_spin_orbit_per_eV_per_atom": 0.35, "dimensions_of_bonding": 3, "is_polar": true, "nearest_neighbours_Å": {"Pt–Ga": 2.63, "Pt–Sn": 2.73, "Sr–Pt": 3.16}, "neighbours": {"Sr1": "3 Pt (1 at 3.16 and 2 at 3.49 Å), 7 Sn at 3.33 to 3.76 Å, 3 Ga (1 at 3.51 and 2 at 3.78 Å) and 2 Sr at 3.91 and 4.18 Å", "Sr2": "3 Pt (1 at 3.32 and 2 at 3.38 Å), 2 Ga at 3.32 Å, 8 Sn at 3.43 to 3.80 Å and 2 Sr at 3.91 and 4.18 Å [1 more Pt at 3.95 Å]", "Pt1": "2 Ga at 2.63 Å, 4 Sn (1 at 2.73, 2 at 2.78 and 1 at 2.80 Å) and 3 Sr (1 at 3.16 and 2 at 3.49 Å)", "Pt2": "1 Ga at 2.63 Å, 5 Sn (4 at 2.77 and 1 at 2.81 Å) and 3 Sr (1 at 3.32 and 2 at 3.38 Å)", "Ga": "3 Pt at 2.63 Å, 3 Sn (1 at 2.97 and 2 at 3.13 Å) and 5 Sr (2 at 3.32, 1 at 3.51 and 2 at 3.78 Å)", "Sn1": "3 Pt (2 at 2.77 and 1 at 2.80 Å), 3 Sn (1 at 3.06 and 2 at 3.25 Å) and 5 Sr (2 at 3.34, 1 at 3.69 and 2 at 3.80 Å) [1 more Sn at 3.69 Å]", "Sn2": "3 Pt (1 at 2.73 and 2 at 2.77 Å), 1 Sn at 3.06 Å, 2 Ga at 3.13 Å and 5 Sr (2 at 3.33, 2 at 3.60 and 1 at 3.64 Å)", "Sn3": "3 Pt (2 at 2.78 and 1 at 2.81 Å), 1 Ga at 2.97 Å, 2 Sn at 3.25 Å and 5 Sr (2 at 3.43, 2 at 3.58 and 1 at 3.76 Å) [1 more Sn at 3.69 Å]"}, "lowest_mixture_of_other_formulas": [{"formula": "SrPtSn2", "space_group": "Cmcm", "share_of_atoms": 0.7, "formation_energy_eV_per_atom": -0.806, "structure_is_by_analogy": true}, {"formula": "Sr2Pt3Ga5", "space_group": "Ibam", "share_of_atoms": 0.25, "formation_energy_eV_per_atom": -0.857, "structure_is_from": "Alexandria"}, {"formula": "SrSn", "space_group": "Cmcm", "share_of_atoms": 0.05, "formation_energy_eV_per_atom": -0.795, "structure_is_from": "the Materials Project"}], "energy_above_that_mixture_meV_per_atom": 28}, "notes_on_the_results": {"notes": ["No lower state came from starting with parallel or opposed spins."]}, "run_times": {"relaxation_and_ground_state": ["The learned potential PET-MAD, first guess at the structure, which DFT may not use (8 atoms): 13 s on 4 vCPUs (AMD EPYC).", "Our DFT code, r²SCAN single point, 7 runs (8 atoms): from 17 s (162 k-points, light settings) to 27 s (162 k-points, spin-polarised, light settings) on 4 vCPUs (AMD EPYC), summing to 2.5 min.", "Our DFT code, r²SCAN single point, 5 runs: from 15 s to 21 s (both of those: 16 atoms, 96 k-points, spin-polarised, light settings) on 16 vCPUs (AMD EPYC), summing to 90 s.", "Our DFT code, r²SCAN relaxation, 2 runs (8 atoms): 19 s (225 k-points, 6 steps) and 30 s (540 k-points, 4 steps) on 16 vCPUs (AMD EPYC).", "Our DFT code, r²SCAN single point with band energies (8 atoms, 240 k-points, bands at 315 k-points): 19 s on 16 vCPUs (AMD EPYC).", "Our DFT code, r²SCAN single point with density of states (8 atoms, 108 k-points, 864-point k-mesh for the density of states): 16 s on 16 vCPUs (AMD EPYC).", "Our DFT code, r²SCAN+SOC single point with density of states (8 atoms, 108 k-points, 864-point k-mesh for the density of states): 51 s on 16 vCPUs (AMD EPYC).", "Together these used 71 vCPU-minutes."]}}